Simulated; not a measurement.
{"property": "adsorption energy", "adsorbate": "AlMe2Cl", "adsorbate_name": "chlorodimethylaluminium", "adsorbate_formula": "C2H6AlCl", "surface": "α-quartz SiO₂(10-10) with 7.6 vicinal silanols per nm²", "series": ["Adsorption of the methylaluminium chlorides on α-quartz SiO₂(10-10) with 7.6 vicinal silanols per nm², changing the number of Cl", "Adsorption of compounds of Al on α-quartz SiO₂(10-10) with 7.6 vicinal silanols per nm², changing the ligands", "Adsorption of AlMe2Cl on hydroxylated SiO₂, changing its form and face"], "definition": "The energy of the slab with one adsorbate, less those of the relaxed clean slab and the free adsorbate, so that a negative one means binding. It has no zero-point, thermal or spin–orbit term.", "method": "Plane-wave PAW DFT, with a dipole correction and Gaussian smearing of 0.01 eV, extrapolated to none. r²SCAN+rVV10 relaxed the slabs at a cutoff of 570 eV with the Γ point. rev-vdW-DF2, RPBE-D3, HSE06-D3 and ωB97M-V are self-consistent single points on those structures, at 510 eV (570 for ωB97M-V). D3 is the dftd3 library's, with zero damping for RPBE and Becke–Johnson damping for HSE06. The free adsorbate is in a box, at Γ, relaxed from a conformer that the learned potential OrbMol chose. The DFT code's cutoffs are the middle of a smooth edge, and its single points have its search for lower electronic states. The slab's runs have no spin, and that with the adsorbate was tested for a magnetic state.", "slab": "The slab was cut from the bulk crystal, with six planes of Si. Its lowest layers are held at the bulk's places, and their cut bonds are capped with OH. Its top was annealed with the learned potential PET-MAD-S 1.6, and r²SCAN+rVV10 then chose among several forms. Its cell has 30 Si, 70 O and 20 H, and one adsorbate on one side, which is 0.76 per nm².", "search": "The learned potential PET-MAD with D3 and another learned potential proposed poses from 240 starts and 48 further moves. DFT took a few steps in 10 trials, and went on to relax 4. The search was for the whole molecule, and didn't look for its reactions, whose products may lie much lower. Starts were put in contact, so a barrier may lie between the gas and a structure here.", "known_errors": "Against 14 measured energies of small molecules on hydroxylated silica, r²SCAN+rVV10 failed our check. It missed them by 0.51 eV on average (95% of their mean), mostly binding too strongly, and changes between like cases by 0.30 eV (326%). The other methods' errors in the energies were 83% in rev-vdW-DF2, 78% in RPBE-D3, 101% in HSE06-D3 and 93% in ωB97M-V. All but one of those cases set a powder against the best site of a small patch of glass, which has deep hollows and strained Si. They leave out additions across a Si–O bond, by a rule made after the first results. On quartz, the one crystal, r²SCAN+rVV10's error was 5%. None of those adsorbates had Al or Cl. In 76 adsorptions of molecules on silicon and, less often, its oxide and nitride, mostly weak ones, the mean differences from our values corrected to CCSD(T) were 8% (0.05 eV) for r²SCAN+rVV10, 10% for rev-vdW-DF2, 12% for ωB97M-V, 15% for RPBE-D3 and 17% for HSE06-D3. In 70 random cases, two searches that were at least as thorough as this one differed by over 0.05 eV in five (by up to 1.2 eV, or about 50%), and in a sixth only one of them found a minimum with the molecule whole. So a lower structure is missed in a few per cent or more. In 25 cases, 1.3 to 2 times the area moved the energy by 0.02 eV on average (1%), and 0.19 at most. In 27 cases on nine crystalline faces, a slab half as thick again moved it by 0.01 eV on average (1%) and 0.08 at most, but on rutile TiO₂(110) the thickness moved it by up to 0.3 eV (12%).", "notes": ["The energies count from a single molecule, but its vapour can be largely dimers or larger clusters, from which it would bind less strongly."], "adsorption_energy_eV": {"r²SCAN+rVV10": -1.43, "rev-vdW-DF2": -1.23, "RPBE-D3": -1.12, "HSE06-D3": -1.45, "ωB97M-V": -1.38}, "agreement": "The 5 functionals agree on the sign. They span 0.33 eV, or 23% of r²SCAN+rVV10's value.", "the_same_from_half_of_[AlMe2Cl]2_eV": {"r²SCAN+rVV10": -0.71, "rev-vdW-DF2": -0.59, "RPBE-D3": -0.54, "HSE06-D3": -0.74, "ωB97M-V": -0.69}, "log10_of_the_desorption_rate_per_s": {"about": "Only an estimate, which takes the binding energy for the barrier. Its prefactor of 1e16 per second is assumed, and could be off by two or three powers of ten. Each 0.1 eV of error in the energy is about another, and r²SCAN+rVV10 mostly binds too strongly, so the true rate is probably higher, and may lie outside the range. A reaction may come first.", "150 °C": {"r²SCAN+rVV10": -1, "range_over_the_functionals": [-1, 3]}, "300 °C": {"r²SCAN+rVV10": 3, "range_over_the_functionals": [3, 6]}}, "in_r²SCAN+rVV10": {"geometry": {"about": "A bond here is a distance within 0.4 Å of the sum of two covalent radii, or 0.3 Å with H.", "binding": "Its Al is bonded to 1 O of the surface. It accepts 1 hydrogen bond.", "bonds_to_the_surface": {"adsorbate Al (which had bonds to 2 C and 1 Cl) to surface O (which had bonds to 1 H and 1 Si)": {"ang": [1.92], "bond_index_ICOBI": [0.39]}}, "hydrogen_bonds_ang": [{"surface O–H···Cl": 2.08}], "height_of_its_lowest_Al_over_the_outermost_O_ang": 2.01, "its_most_changed_bonds_free_and_adsorbed_ang": {"Al–Cl": [[2.112, 2.199]], "Al–C": [[1.937, 1.963], [1.937, 1.947]]}, "angles_free_and_adsorbed_deg": {"at its bonded Al": [[116.4, 116.5, 127.1], [111.6, 113.0, 123.1]]}, "largest_move_in_the_slab_but_for_H_ang": {"O": 0.31}, "shortest_distance_to_its_periodic_images_ang": 6.76}, "parts_of_the_energy_eV": {"straining_the_slab": 0.44, "straining_the_adsorbate": 0.34, "joining_the_two_in_those_shapes": -2.21}, "rVV10's_term_within_the_whole_eV": -0.31, "bader_charges_e": {"net_on_the_adsorbate's_atoms": 0.07, "at_its_closest_bonds_before_and_after": {"adsorbate Al (which had bonds to 2 C and 1 Cl)": [2.36, 2.43], "surface O (which had bonds to 1 H and 1 Si)": [-1.49, -1.58]}}, "dipole_of_the_free_adsorbate_debye": 2.09, "shift_of_the_vacuum_level_on_adsorption_eV": 0.35, "structure": {"about": "In Å, from the slab's nearest atom, with z along the outward normal.", "cell_ang": [[11.121, 0.0, 0.0], [0.937, 11.766, 0.0], [0.0, 0.0, 30.0]], "adsorbate": ["Al 0.07 -0.37 1.88", "C -1.34 0.76 2.60", "H -2.30 0.60 2.10", "H -1.10 1.83 2.50", "H -1.50 0.59 3.66", "C 0.02 -2.33 1.97", "H -0.73 -2.73 1.27", "H -0.27 -2.69 2.96", "H 1.00 -2.76 1.75", "Cl 2.07 0.45 2.31"], "nearest_atoms_of_the_slab": ["O 0.00 0.00 0.00", "H 0.37 -4.22 0.45", "H 3.06 0.32 0.49", "H -0.32 0.96 -0.15", "H -1.71 2.50 0.01", "H -2.86 -3.86 0.04", "O 0.88 -4.63 -0.26", "O 1.19 -2.11 -1.03", "O -0.80 2.39 -0.33", "O -2.49 -4.77 0.08", "O 3.53 0.02 -0.33", "O -3.89 2.32 0.06", "O -3.40 -2.24 -0.31", "O -1.27 -1.60 -1.72", "Si 0.16 -0.93 -1.36", "O -2.98 0.25 -1.13", "Si 1.44 -3.65 -1.45", "H 4.22 -1.49 0.04", "Si -2.85 -1.30 -1.52", "H -4.32 -2.14 -0.01", "H 1.56 -6.20 0.07", "H -4.31 3.21 0.07"]}}, "orbital_levels_from_the_vacuum_eV": {"about": "A thin slab's edges differ from a thick crystal's, and may be those of either face. An empty level within 1.2 eV of the vacuum is left out.", "r²SCAN+rVV10": {"clean_slab_over_the_whole_zone": {"highest_filled": -8.49, "lowest_empty": -2.05}, "free_adsorbate": {"highest_filled": -6.88}, "with_the_adsorbate_on_the_mesh": {"highest_filled": -6.85, "lowest_empty": -2.38, "shares_of_those_on_the_adsorbate": [0.97, 0.01]}}, "HSE06": {"clean_slab_over_the_whole_zone": {"highest_filled": -9.4, "lowest_empty": -1.85}, "free_adsorbate": {"highest_filled": -7.51}, "with_the_adsorbate_on_the_mesh": {"highest_filled": -7.46, "lowest_empty": -2.19, "shares_of_those_on_the_adsorbate": [0.97, 0.01]}}}, "runs_below": "They are those on the slab with its adsorbate, and any that ran out of memory. The references' had like inputs, and are left out with their warnings. The first steps were stopped after six on purpose, which the DFT code can call a failure.", "run_times": ["relaxations with a learned potential, and not DFT (130 atoms): 19 s on one shared H100.", "search for poses with the learned potential PET-MAD-S 1.6.0 and D3 (130 atoms): 1,227 s on 16 vCPUs (Intel Xeon).", "r²SCAN+rVV10 first steps from several poses in the DFT code, 3 runs (130 atoms): 117 to 321 s each on 8 vCPUs (AMD EPYC).", "r²SCAN+rVV10 relaxation, 4 runs (130 atoms): 25 to 195 s each on 8 vCPUs (AMD EPYC).", "r²SCAN+rVV10 single point, 2 runs (130 atoms): 79 to 125 s each on 8 vCPUs (AMD EPYC).", "rev-vdW-DF2 and RPBE single points (130 atoms): 88 s on 8 vCPUs (Intel Xeon).", "HSE06 single point (130 atoms): 582 s on 8 vCPUs (Intel Xeon).", "ωB97M-V single point (130 atoms): 558 s on 8 vCPUs (AMD EPYC).", "run in the DFT code that needed more memory: 62 s on 8 vCPUs (AMD EPYC)."]}